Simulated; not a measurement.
{"formula": "CrPd14As", "space_group": "Amm2", "property": "relaxed structure and formation energy", "method": {"name": "r²SCAN", "program": "dft", "known_error": "On magnetic metals in our tests, it missed measured formation enthalpies by 0.08 eV per atom and volumes by 2% on average. Its competing phases and elements may have used any of our builds. Put on one zero, their energies agreed within 0.13 meV per atom in nine of ten, but about one magnetic run in fifty ended in another state."}, "notes": ["A learned potential took the relaxation's first steps, and DFT finished it. No distortion of lower symmetry was looked for, except any that an order of spins or orbitals brings, so the crystal may be unstable against one.", "The hull is built from a list of measured and predicted phases of these elements, in the same method. Most of those were relaxed by a learned potential and then loosely by DFT, which in a few left the potential's cell as it was.", "In our tests the cohesive energies of 22 transition metals missed by 0.4 eV per atom on average, and a compound carries its elements' errors in proportion.", "The states at the Fermi level are averaged over about 0.1 eV.", "A label such as Pd1 counts that element's sites, in the structure's order.", "Our list of phases has no other structure of this formula, so none was compared.", "r²SCAN puts the magnetic metals Cr, Fe and Co too low in energy beside many of their compounds, so one that has been made can seem unstable, most of all where that element is among its competing phases. In our tests, the formation energies of CoSb, Co₂P, Zr₂Co, HfCo₂, FeGe, FeSi and Cr₃Si lay about 0.1 to 0.2 eV per atom above measured ones, but those of Pt's alloys with Cr or Fe (CrPt₃, FePt, FePt₃ and Fe₃Pt) lay about as far below.", "r²SCAN can give a metal moments that are too large, or that the real one lacks, and can choose the wrong order."], "structure": {"cell": {"a": 8.986, "b": 5.659, "c": 9.4}, "sites": [["Cr", "2a", 0, 0, 0], ["Pd", "2b", 0.5, 0, 0.1226], ["Pd", "2b", 0.5, 0, 0.6275], ["Pd", "4c", 0.2515, 0, 0.8093], ["Pd", "4c", 0.2551, 0, 0.3023], ["Pd", "4d", 0, 0.2482, 0.2543], ["Pd", "4e", 0.5, 0.2482, 0.3773], ["Pd", "8f", 0.2362, 0.2452, 0.5546], ["As", "2a", 0, 0, 0.4879]], "relaxed_in": "r²SCAN", "before_relaxation": {"source": "a calculated one from the Alexandria database", "space_group": "Amm2", "cell": {"a": 9.063, "b": 5.661, "c": 9.547}, "sites": [["Cr", "2a", 0, 0, 0], ["Pd", "2b", 0.5, 0, 0.1421], ["Pd", "2b", 0.5, 0, 0.6457], ["Pd", "4c", 0.2495, 0, 0.8231], ["Pd", "4c", 0.2538, 0, 0.3182], ["Pd", "4d", 0, 0.2477, 0.2593], ["Pd", "4e", 0.5, 0.249, 0.3963], ["Pd", "8f", 0.2365, 0.2478, 0.569], ["As", "2a", 0, 0, 0.4974]]}}, "values": {"formation_energy_eV_per_atom": -0.084, "energy_above_hull_meV_per_atom": 63, "cohesive_energy_eV_per_atom": 4.07, "band_gap_eV": 0.0, "states_at_fermi_level_per_eV_per_atom": 1.14, "unenhanced_sommerfeld_coefficient_mJ_per_K2_per_mol_of_atoms": 2.7, "density_g_per_cm3": 11.23, "volume_Å3_per_atom": 14.94, "magnetic_order": "ferromagnetic", "kind_of_order_is_decided_in_this_method": true, "net_moment_μB_per_formula_unit": 2.35, "dimensions_of_bonding": 3, "is_polar": true, "nearest_neighbours_Å": {"Pd–As": 2.61, "Cr–Pd": 2.62, "Pd–Pd": 2.7}, "neighbours": {"Cr": "10 Pd at 2.62 to 2.88 Å and 2 As at 2.83 Å", "Pd1, Pd2 and Pd6": "12 Pd at 2.70 to 2.90 Å [anticuboctahedron]", "Pd3": "11 Pd at 2.72 to 2.83 Å and 1 Cr at 2.88 Å [cuboctahedron]", "Pd4": "11 Pd at 2.70 to 2.83 Å and 1 As at 2.88 Å", "Pd5": "2 As at 2.61 and 2.88 Å, 2 Cr at 2.71 and 2.77 Å and 8 Pd at 2.72 to 2.85 Å", "Pd7": "1 As at 2.61 Å, 1 Cr at 2.62 Å and 10 Pd at 2.72 to 2.90 Å", "As": "10 Pd (6 at 2.61 and 4 at 2.88 Å) and 2 Cr at 2.83 Å [AsPd₁₀Cr₂ anticuboctahedron]"}, "lowest_mixture_of_other_formulas": [{"formula": "CrPd8", "space_group": "I4/mmm", "share_of_atoms": 0.562, "formation_energy_eV_per_atom": -0.078, "structure_is_from": "OQMD"}, {"formula": "Pd5As", "space_group": "C2/m", "share_of_atoms": 0.375, "formation_energy_eV_per_atom": -0.273, "structure_is_from": "the Materials Project"}, {"formula": "Pd", "share_of_atoms": 0.062}], "energy_above_that_mixture_meV_per_atom": 63}, "notes_on_the_results": {"notes": ["The formation energy is relative to antiferromagnetic bcc Cr, fcc Pd (ferromagnetic in r²SCAN, unlike the real metal; the moments lower that metal by about 10 meV per Pd atom) and black As (not its usual form)."]}, "run_times": {"relaxation_and_ground_state": ["The learned potential PET-OMat, first guess at the structure, which DFT may not use (16 atoms): 10 s on 4 vCPUs (AMD EPYC).", "r²SCAN single point (16 atoms, 48 k-points, spin-polarised): 66 s on 4 vCPUs (Intel Xeon).", "r²SCAN single point, 12 runs (spin-polarised): from 30 s (16 atoms, 180 k-points, light settings) to 8.0 min (64 atoms, 64 k-points, light settings) on 16 vCPUs, summing to 31 min.", "r²SCAN relaxation (16 atoms, 180 k-points, spin-polarised, 5 steps): 86 s on 16 vCPUs (Intel Xeon).", "r²SCAN single point with band energies (16 atoms, 960 k-points, bands at 188 k-points, spin-polarised): 4.6 min on 16 vCPUs (Intel Xeon).", "Together these used 10 vCPU-hours."]}}